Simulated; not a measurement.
{"formula": "RuCuAl2", "space_group": "Cmme", "property": "Mössbauer parameters", "of": {"nucleus": "99Ru"}, "method": {"name": "r²SCAN", "program": "dft", "known_error": "In our tests its isomer shifts missed 11 measured ones by 0.06 mm/s on average, of a range of 1.9."}, "notes": ["The parameters are for atoms at rest. Velocities are for the γ ray of 89.4 keV. The coupling is eQVzz, for the excited level's tabulated quadrupole moment Q of +231 mb (Stone, IAEA, INDC(NDS)-0833, 2021).", "The isomer shift is against Ru metal, from the density at the nucleus by a straight line that is fitted to the measured shifts of 11 sites. Four of those are complex ions, which we calculated in salts of our own choice. We haven't compared this nucleus's calculated couplings with measured ones."], "values": {"sites": {"Ru": {"isomer_shift_mm_per_s": -0.44, "quadrupole_coupling_mm_per_s": -0.73, "Vzz_1e21_V_per_m2": -9.42, "asymmetry": 0.03, "Vzz_axis": "along b"}}}, "structure": {"cell": {"a": 5.07, "b": 8.133, "c": 5.116}, "sites": [["Ru", "4g", 0, 0.25, 0.3137], ["Cu", "4a", 0.25, 0, 0], ["Al", "4b", 0.25, 0, 0.5], ["Al", "4g", 0, 0.25, 0.8164]], "relaxed_in": "r²SCAN", "starting_structure": "a calculated one, made by putting other elements into a structure from the Materials Project or the Crystallography Open Database and relaxing it with the learned potential PET-OMat"}, "ground_state": {"method": "r²SCAN", "program": "dft", "energy_above_hull_meV_per_atom": 54, "magnetic_order": "none"}, "notes_on_the_results": {"notes": ["By Löwdin's projections, Ru's d orbitals hold 7.71 electrons, and dxy + dx²−y² − (dxz + dyz)/2 − dz² is −0.08, with z along the axis of Vzz. These counts move charge from anions to cations, so they compare only between sites with like neighbours, and to about 0.03 electron. A positive imbalance makes Vzz more positive, but uneven p orbitals, which aren't counted, often outweigh it."]}, "run_times": {"this_property": ["r²SCAN single point with electric field gradients, 2 runs (8 atoms): 10 s (1,792 k-points) and 18 s (4,212 k-points) on 16 vCPUs (AMD EPYC).", "r²SCAN single point (8 atoms, 896 k-points): 19 s on 4 vCPUs (AMD EPYC).", "Together these used 8.7 vCPU-minutes."]}}